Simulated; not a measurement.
{"formula": "YFeCo", "space_group": "Imma", "property": "magnetocrystalline anisotropy and orbital moments", "method": {"name": "r²SCAN with spin–orbit coupling, in the projected form, by second variation, summed by tetrahedra, without the spins' canting", "program": "dft", "known_error": "On 20 ferromagnetic metals in our tests, given their measured structures and orders, it had the measured easy direction for 16 and the anisotropy constant within a factor of two for 10, but another order can reverse its sign. r²SCAN has no unique form for spins that can tilt. On 60 random magnets with small cells, in the DFT code but with smearing, older PAW data and coarser k-meshes, the spin–orbit part in its multicollinear form, which we trust less, differed from the projected form's by a median of 21%, and had the other sign for 6."}, "notes": ["The anisotropy field is 2K/M, the magnetic hardness is √(K/μ₀M²), and the bound on the energy product is for a coercivity as large as that field.", "The anisotropy is for 0 K, and includes the dipolar energy. We haven't tested the orbital moments against measurements.", "The remaining notes are on the crystal's structure and ground state.", "r²SCAN puts the magnetic metals Cr, Fe and Co too low in energy beside many of their compounds, so one that has been made can seem unstable, most of all where that element is among its competing phases.", "r²SCAN can give a metal moments that are too large, or that the real one lacks, and can choose the wrong order."], "structure": {"cell": {"a": 5.228, "b": 5.254, "c": 7.041}, "sites": [["Y", "4e", 0, 0.25, 0.6293], ["Fe", "4c", 0.25, 0.25, 0.25], ["Co", "4a", 0, 0, 0]], "relaxed_in": "r²SCAN", "starting_structure": "a calculated one from the Materials Project"}, "values": {"anisotropy_constant_MJ_per_m3": 0.61, "anisotropy_energy_meV_per_magnetic_atom": 0.092, "easy_axis": "b", "hard_axis": "a", "direction_is_clear_of_the_k_point_error": true, "anisotropy_field_T": 2.1, "magnetic_hardness_parameter": 1.19, "bound_on_the_energy_product_kJ_per_m3": 108, "spin_magnetisation_T": 0.74, "orbital_moments_μB": {"spins along b": {"Y": -0.01, "Fe": 0.054, "Co": 0.083}, "spins along c": {"Y": -0.011, "Fe": 0.054, "Co": 0.081}}}, "ground_state": {"method": "r²SCAN", "program": "dft", "energy_above_hull_meV_per_atom": 72, "magnetic_order": "ferromagnetic"}, "notes_on_the_results": {"notes": ["Spin–orbit coupling is added to the collinear state by second variation. In r²SCAN the spin moments within atomic spheres are Y −0.41, Fe 2.70, Co 1.59 μB. The magnetic atoms are taken to be those of Fe and Co.", "The easiest direction is b. Spins along c cost 0.092 meV per magnetic atom more, and along a, the hardest, 0.128. The barrier between the first two is K = 0.61 MJ/m³, to within about 0.02 from the k-points and how they are summed.", "In meV per magnetic atom, the energy along c less that along b is made of +0.096 from spin–orbit coupling in second variation with smearing, +0.003 from removing the smearing and −0.007 from the dipolar fields between the atoms (without a sample's shape). Half the change in each element's spin–orbit energy is Y +0.017, Fe +0.022, Co +0.055. That splits what two elements cause together equally between them, and would add up to the first part if second order were exact.", "Orbital moments are means over a site's atoms, projected on orthogonalised (Löwdin) atomic orbitals, in second variation, and positive where parallel to the atom's spin.", "The dipolar part is summed over the spin density of the run without spin–orbit coupling. It leaves out each atom's field on itself, taking an atom to be all the points that lie nearest to it.", "In its projected form, r²SCAN sees the spin density only along the direction that is being tested, so a tilt of the spins away from that direction has no exchange field. Symmetry lets the spins cant when they lie along some of these directions. The projected form leaves out the energy of that canting, which can exceed the whole anisotropy, and reverse its sign.", "The finest k-mesh has 3,456 points. The directions' energies are summed on it by tetrahedra, which have no smearing but converge more slowly with the k-mesh. The density, the spin and orbital moments and the elements' shares have a Gaussian smearing of 0.1 eV. The PAW data and the cutoff, of 561 eV, are the defaults of the DFT code."]}, "run_times": {"this_property": ["r²SCAN single point (6 atoms, 432 k-points, spin-polarised): 25 s on 4 vCPUs (Intel Xeon).", "NumPy and SciPy, dipolar sum over the spin density: 4 s on 4 vCPUs (Intel Xeon).", "r²SCAN single point with force-theorem magnetic anisotropy, continued from the converged state (6 atoms, 432 k-points, 3,456-point k-mesh for the non-self-consistent bands, spin-polarised): 3.7 min on 4 vCPUs (Intel Xeon).", "Together these used 17 vCPU-minutes."]}}